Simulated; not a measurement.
{"formula": "TiTaO4", "space_group": "I4_1md", "property": "surface energy and band edges", "of": {"face": "(3 1 0)", "terminations": ["2 O, with TiTa at 1.26 Å beneath it as cut", "2 O, with 2 O at 0.21 Å, TiTa at 0.42 Å and 2 O at 0.84 Å beneath it as cut"]}, "method": {"name": "r²SCAN+U (U = 1.4 eV on Ti) on a slab, with HSE06 for the band edges that are marked so", "program": "dft", "known_error": "Magnets with a gap are untested, and on ten faces of other crystals ionisation energies were on average 0.8 eV too low in r²SCAN and 0.4 eV off in HSE06, and up to 1.7 and 1.1 too low. No slab in those tests had a U."}, "notes": ["Those differ slightly, which adds to the error of any difference between the runs, and can by itself fail a check.", "The slab was started in the crystal's magnetic order, and no other was tried at the face.", "The band edges are the crystal's own, and leave out the face's states in the gap, which either side may hold.", "The moments are sizes, for each element's outermost atoms, however deep those lie. Each is within a sphere whose radius is about 0.4 of its atom's shortest bond, so a change in that bond at the face changes the value by that alone.", "The cut isn't flat, but goes round some atoms.", "The cut breaks 6.1 Ta–O (2.01 Å) and 6.1 Ti–O (1.99 Å) bonds per nm², for the two new faces together.", "The slab's two sides differ, so its energy and stress are their means, and any pair of numbers is in the order of the terminations.", "The slab is bare and stoichiometric. A learned potential (PET-OMat) chose its cut and starting positions, from which r²SCAN+U relaxed it, with its middle held. A reconstruction may have been missed.", "The values leave out spin–orbit coupling.", "The remaining notes are on the crystal's structure and ground state.", "r²SCAN+U can choose the wrong magnetic order, or give one to a crystal that really has none.", "A U can give moments to a compound with one d electron that really has none, as it does the metal SrVO₃, and VO₂, whose ions really pair."], "caution": "Some of these results are doubtful; see the notes after them.", "structure": {"cell": {"a": 6.654, "c": 6.193}, "sites": [["Ti", "4a", 0, 0, 0], ["Ta", "4a", 0, 0, 0.4888], ["O", "8b", 0, 0.198, 0.7374], ["O", "8b", 0, 0.2017, 0.2633]], "relaxed_in": "r²SCAN+U (U = 1.4 eV on Ti)", "starting_structure": "a calculated one from the Materials Project", "slab": {"atoms": 192, "thickness_A": 16.8, "surface_cell": {"a": 10.97, "b": 12.39, "gamma": 106.4}}}, "values": {"mean_surface_energy_J_per_m2": 1.29, "ionisation_energy_eV": [5.36, 5.18], "electron_affinity_eV": [4.1, 3.92], "ionisation_energy_hse06_eV": [6.05, 5.62], "electron_affinity_hse06_eV": [3.97, 3.53], "filled_surface_states_above_valence_top_eV": 0.8, "mean_tensile_surface_stress_averaged_over_directions_N_per_m": 1.2, "outer_atoms_move_out_from_slab_middle_A": [{"O": -0.09}, {"O": 0.22}], "moment_within_spheres_of_topmost_atoms_μB": [{"Ti": 0.69}, {"Ti": 0.67}], "their_moment_within_spheres_in_the_crystal_μB": [{"Ti": 0.67}, {"Ti": 0.68}]}, "ground_state": {"method": "r²SCAN+U", "program": "dft", "energy_above_hull_meV_per_atom": 0, "magnetic_order": "antiferromagnetic"}, "notes_on_the_results": {"notes": ["In HSE06 the crystal and the slab may have their open shells in different states, so its band edges are less sure.", "In the slab's middle, the orbitals that have a U started from the crystal's own filling. Near its faces they went on from a thinner slab's, which had started from that too. The free atoms were slightly shaken. Some or all of the outer Ti ions ended in another filling than the crystal's. The outer ions' other fillings weren't searched, and one may lie lower."]}, "run_times": {"this_property": ["The learned potential PET-OMat, first guess at the structure, which DFT may not use (24 atoms): 11 s on 4 vCPUs (AMD EPYC).", "The learned potential PET-OMat, screening and relaxations of candidate slabs, 6 runs: from 8 s (at most 96 atoms) to 6.9 min (at most 200 atoms, 5 faces) on 16 vCPUs, summing to 18 min.", "r²SCAN+U relaxation in a fixed cell, 9 runs (spin-polarised): from 36 s (24 atoms, 48 k-points, 6 steps) to 19 min (144 atoms, 9 k-points, cell with vacuum, 7 steps) on 16 vCPUs, summing to 55 min.", "r²SCAN+U relaxation in a fixed cell, 3 runs (spin-polarised): from 5.6 min (24 atoms, 775 k-points, 6 steps) to 1.7 h (192 atoms, 12 k-points, cell with vacuum, 12 steps) on 32 vCPUs, summing to 2.7 h.", "r²SCAN+U single point, 19 runs (spin-polarised): from 12 s (24 atoms, 48 k-points) to 24 min (144 atoms, 8 k-points, cell with vacuum) on 16 vCPUs, summing to 79 min.", "r²SCAN+U single point, 3 runs (spin-polarised, cell with vacuum): from 11 min (72 atoms, 100 k-points) to 37 min (144 atoms, 50 k-points) on 32 vCPUs, summing to 85 min.", "r²SCAN+U single point with band energies, 2 runs (spin-polarised, cell with vacuum): 5.7 min (120 atoms, 8 k-points, bands at 22 k-points) and 13 min (144 atoms, 16 k-points, bands at 14 k-points) on 16 vCPUs (AMD EPYC).", "r²SCAN+U single point with band energies (24 atoms, 30 k-points, bands at 1 k-point, spin-polarised): 19 s on 4 vCPUs (AMD EPYC).", "r²SCAN+U single point with band energies (192 atoms, 25 k-points, bands at 14 k-points, spin-polarised, cell with vacuum): 28 min on 32 vCPUs (Intel Xeon).", "HSE06 single point with band energies (24 atoms, 30 k-points, bands at 3 k-points, spin-polarised): 1.7 min on 16 vCPUs (AMD EPYC).", "HSE06 single point, 2 runs (4 k-points, spin-polarised, cell with vacuum): 1.8 h (96 atoms) and 5.8 h (120 atoms) on 32 vCPUs (AMD EPYC).", "HSE06 single point, unfinished (72 atoms, 6 k-points, spin-polarised, cell with vacuum): 20 h on 16 vCPUs (AMD EPYC).", "r²SCAN+U single point, with its SCF unconverged (192 atoms, 4 k-points, spin-polarised, cell with vacuum): 59 min on 32 vCPUs (Intel Xeon).", "r²SCAN+U single point (192 atoms, 4 k-points, spin-polarised, cell with vacuum): 15 h on 32 vCPUs (Intel Xeon).", "HSE06 single point, with its SCF unconverged (120 atoms, 4 k-points, spin-polarised, cell with vacuum): 42 min on 32 vCPUs (Intel Xeon).", "Together these used 1288 vCPU-hours.", "These runs were for 5 cuts of its faces together."]}}